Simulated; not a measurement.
{"formula": "MgZr", "space_group": "P4/nmm", "property": "optical response and colour of a metal", "method": {"name": "r²SCAN", "program": "dft", "known_error": "In our tests on 21 metals, its reflectance near 633 nm missed the measured one by 4 percentage points in the median, but by 19 to 28 in copper, TiN and AuAl₂, and in an earlier test by 38 in VN."}, "notes": ["The spectrum is that of independent particles, without local fields or spin–orbit coupling. The free electrons' damping isn't calculated, but taken as 0.1 eV. The transitions between bands are smeared by 0.1 eV, and their lifetimes, which would smooth peaks and dips, are left out.", "A reflectance is a flat surface's at normal incidence, and the colour is that of its mirror reflection in daylight. They and ε are means over polarisations. The film is free-standing and has that mean ε, and the sunlight is AM1.5G. The sphere is far smaller than the wavelength, and a value for a range is a mean over photon energy.", "The lowest plasmon is taken as the first energy at which ε₁ rises through zero with an ε₂ under 2, or under 5 if that zero is sharp. The strongest peak of energy loss can lie far higher. Over 8 eV ε₁ often grazes zero, so the plasmon can be many eV wide, and another zero could have counted. Its energy hasn't been tested against measurement."], "structure": {"origin_choice": 2, "cell": {"a": 3.083, "c": 9.676}, "sites": [["Mg", "2c", 0.25, 0.25, 0.1236], ["Zr", "2c", 0.25, 0.25, 0.6166]], "relaxed_in": "r²SCAN", "starting_structure": "a calculated one from the Open Quantum Materials Database"}, "values": {"unscreened_plasma_energy_of_free_electrons_eV": 4.28, "least_unscreened_plasma_energy_over_polarisations_eV": 3.47, "polarisation_of_plasmon_and_onset": "across c", "lowest_plasmon_eV": 13.3, "interband_onset_eV": null, "reflectance_percent": {"450 nm": 61, "550 nm": 64, "633 nm": 62, "650 nm": 62}, "permittivity_at_633_nm": {"ε1": -5.4, "ε2": 28}, "interband_ε2": {"0.5 eV": 29, "0.75 eV": 41, "1 eV": 41, "1.25 eV": 41, "1.5 eV": 36, "2 eV": 28, "3 eV": 16, "5 eV": 4.8}, "plasmonic_quality_−ε1/ε2_at_633_nm": 0.19, "colour_CIELAB": {"L*": 84, "a*": -1, "b*": 2, "C*": 2}, "sunlight_absorbed_by_an_opaque_piece_percent": 36, "daylight_through_a_10_nm_film_percent": 17, "width_of_hyperbolic_range_eV": 0.0, "absorption_of_a_small_sphere_in_water_um2_per_um3": {"400 to 700 nm": 12, "700 to 1350 nm": 3.7}, "mean_interband_ε2_from_800_to_2500_nm": 39}, "ground_state": {"method": "r²SCAN", "program": "dft", "energy_above_hull_meV_per_atom": 0, "magnetic_order": "none"}, "notes_on_the_results": {"notes": ["The free electrons' plasma energy is 4.28 eV (4.6 across c and 3.5 along c). The plasmon is given for light polarised across c, where the crystal conducts best. That polarisation's ε₁ first rises through zero at 0.73 eV, but with an ε₂ of 43 that is too damped to count as a plasmon. The lowest zero that is sharp, or has little loss, is the plasmon at 13.30 eV.", "Up to 8 eV, the mean ε₂ of the transitions between bands has a local peak of 44 at 0.9 eV. For light polarised across c, the ε₂ of the transitions between bands is already over 1 at 0.3 eV, the lowest energy that is looked at, so no onset is given. A clear window, in which it stays under 1 just above the plasmon, is looked for only where the plasmon lies under 5 eV.", "At 633 nm, depending on the polarisation, it reflects 60% across c and 67% along c, a contrast of 7 points.", "The absorption of a small sphere of it in water has no strong, clear peak between 0.5 and 5 eV, but rises to 99 μm² per μm³ by 5 eV. The sphere's plasmon needs ε₁ near −3.5 and a small ε₂.", "From 1.23 eV to 1.62 eV, ε₁ is negative for one polarisation and positive for another, and that is the widest of several such stretches. But to count as hyperbolic it has to be larger in size than ε₂ in both, and no such range is 0.05 eV wide. Within that stretch it comes nearest at 1.44 eV, where ε is −6.8 + 35i across c and 14 + 42i along c."]}, "run_times": {"this_property": ["r²SCAN single point with independent-particle optics (4 atoms, 588 k-points, 37 empty bands, k·p interpolation between the k-points): 6.2 min on 4 vCPUs (AMD EPYC)."]}}